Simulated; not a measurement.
{"formula": "Sc3Co2Ga4", "space_group": "C2/m", "property": "plasma frequency and Fermi velocity", "method": {"name": "r²SCAN", "program": "The DFT code and BoltzTraP2 26.3.1", "known_error": "In our tests on 28 metals, its plasma frequencies missed the measured ones by 13% in the median and were mostly too high, most of all in the magnets Fe and FeSn, at 1.7 and 2.6 times the measured."}, "notes": ["BoltzTraP2 interpolated the bands from 2810 irreducible k-points. The sums over the Fermi surface are at 300 K, without spin–orbit coupling, averaged over magnetic domains. The plasma frequency is Drude's, unscreened. All electrons are taken to have one mean free path λ, which isn't calculated. Correlations that make electrons heavier are left out.", "These are the figures of the magnetic order that is given, and can change much with that order.", "The remaining notes are on the crystal's structure and ground state.", "r²SCAN puts the magnetic metals Cr, Fe and Co too low in energy beside many of their compounds, so one that has been made can seem unstable, most of all where that element is among its competing phases.", "r²SCAN can give a metal moments that are too large, or that the real one lacks, and can choose the wrong order."], "caution": "The crystal's structure or ground state is in some doubt; see the notes after the results.", "structure": {"cell": {"a": 10.009, "b": 4.122, "c": 7.845, "beta": 109.78}, "sites": [["Sc", "2a", 0, 0, 0], ["Sc", "4i", 0.3629, 0, 0.3174], ["Co", "4i", 0.3217, 0, 0.6473], ["Ga", "4i", 0.0881, 0, 0.4048], ["Ga", "4i", 0.2814, 0, 0.9269]], "relaxed_in": "r²SCAN", "starting_structure": "a calculated one from the Alexandria database"}, "values": {"plasma_frequency_eV": 2.06, "rms_fermi_velocity_1e5_m_per_s": 2.28, "resistivity_times_mean_free_path_1e-16_ohm_m2": 28.6, "lowest_plasma_frequency_eV": 1.48, "highest_plasma_frequency_eV": 2.31, "resistivity_times_mean_free_path_along_best_axis_1e-16_ohm_m2": 23.6, "resistivity_times_mean_free_path_along_worst_axis_1e-16_ohm_m2": 46.5}, "ground_state": {"method": "r²SCAN", "program": "dft", "energy_above_hull_meV_per_atom": 59, "magnetic_order": "antiferromagnetic"}, "notes_on_the_results": {"notes": ["The plasma frequency is 2.31 eV at 5° from a, 2.29 along b and 1.48 at 5° from the normal to the ab plane, with a root mean square of 2.06. On their own k-mesh, these sums have 0.53 states per eV and atom at the Fermi level.", "The resistivity times λ is 23.6 × 10⁻¹⁶ Ω m² at 6° from a, 24.4 along b and 46.5 at 6° from the normal to the ab plane, with a harmonic mean of 28.6.", "The remaining notes are on the crystal's structure and ground state.", "In its magnetic order, a distortion shifts atoms by up to 0.03 Å, which is averaged out in the structure that is given."]}, "run_times": {"this_property": ["r²SCAN single point with band energies, 13 runs (18 atoms, 324 k-points, spin-polarised): from 1.9 min (bands at 136 k-points) to 3.1 min (bands at 468 k-points) on 16 vCPUs (AMD EPYC), summing to 34 min.", "BoltzTraP2, band interpolation and Boltzmann transport, 4 runs (18 atoms, 18 bands): from 5 s (136 irreducible k-points) to 43 s (2,810 irreducible k-points) on 4 vCPUs (AMD EPYC), summing to 63 s.", "Together these used 9.2 vCPU-hours."]}}